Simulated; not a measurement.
{"formula": "CsSnBr3", "space_group": "Pm-3m", "property": "Mössbauer parameters", "of": {"nucleus": "119Sn"}, "method": {"name": "r²SCAN+rVV10", "program": "dft", "known_error": "In our tests its isomer shifts missed 27 measured ones by 0.12 mm/s on average, and its splittings were typically a quarter off, and too large for tin(II)."}, "notes": ["The parameters are for atoms at rest. Velocities are for the γ ray of 23.87 keV.", "The isomer shift is against CaSnO₃ or SnO₂, from the density at the nucleus by a straight line that is fitted to the measured shifts of 27 sites. How well it ranks similar crystals hasn't been tested.", "The values leave out spin–orbit coupling.", "The remaining notes are on the crystal's structure and ground state.", "A real form can lie above another if it is made at high pressure or temperature. DFT can also misrank two forms, as r²SCAN puts rutile above anatase, and hcp Co above bcc.", "The ground state's two gaps alone don't show whether spin–orbit coupling has inverted the bands.", "With spin–orbit coupling a gap in r²SCAN+rVV10 is usually too narrow, unless the bands are inverted, so it needn't be nearer the real one than the gap without."], "caution": "The crystal's structure or ground state is in some doubt; see the notes after the results.", "values": {"sites": {"Sn": {"isomer_shift_mm_per_s": 4.0, "quadrupole_splitting_mm_per_s": 0}}}, "structure": {"cell": {"a": 5.773}, "sites": [["Cs", "1a", 0, 0, 0], ["Sn", "1b", 0.5, 0.5, 0.5], ["Br", "3c", 0, 0.5, 0.5]], "relaxed_in": "r²SCAN+rVV10", "starting_structure": "a calculated one from the Materials Project"}, "measured": ["The measured isomer shift of its Sn atoms is 3.9 mm/s, against SnO₂, at room temperature, by Mössbauer spectroscopy, on a powder (Dalpian et al., arXiv:1705.01565, 2017)."], "ground_state": {"method": "r²SCAN+rVV10", "program": "dft", "energy_above_hull_meV_per_atom": 6, "magnetic_order": "none"}, "notes_on_the_results": {"notes": ["By Löwdin's projections, Sn's valence shell holds 1.89 s and 1.57 p electrons. These counts move charge from anions to cations, so they compare only between sites with like neighbours, and to about 0.03 electron. In a few test crystals an s electron was worth about +3.6 mm/s of shift, and a p electron −0.4.", "The remaining notes are on the crystal's structure and ground state.", "Another structure of this formula, one from the Materials Project in space group Pnma, lies 6 meV per atom below the crystal.", "In r²SCAN+rVV10, a gap as narrow as this crystal's is often half the real one, or less."]}, "run_times": {"this_property": ["r²SCAN+rVV10 single point with electric field gradients (5 atoms, 256 k-points): 7 s on 4 vCPUs (AMD EPYC).", "r²SCAN+rVV10 single point (5 atoms, 256 k-points): 7 s on 4 vCPUs (AMD EPYC).", "Together these used 56 vCPU-seconds."]}}